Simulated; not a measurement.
{"formula": "Ba2Pd2Au15", "space_group": "R-3m", "property": "Bader charges", "method": {"name": "r²SCAN, with Bader's analysis of the density", "program": "our DFT code", "known_error": "In our tests on over 100 crystals, our DFT code's and VASP's mean charges of an element differed by 0.01 e in the median, and by about 0.3 e at most, in perchlorates, where our DFT code's match a calculation with all the electrons."}, "notes": ["Sites are numbered by element in the order of the structure's list, and are given only where an element's atoms differ by 0.05 e or more.", "A Bader charge is not an oxidation state: in a salt it's usually smaller, and in an alloy it also counts how the atoms share the space.", "Our own script averages the atoms' charges, and gives any maximum of the density on a bond between two like atoms of a non-metal or metalloid to those atoms.", "Electrons between the atoms, as in an electride, count as an atom's unless the density has a maximum there.", "The values leave out spin–orbit coupling."], "structure": {"cell": {"a": 9.706, "c": 14.032}, "sites": [["Ba", "6c", 0, 0, 0.3348], ["Pd", "6c", 0, 0, 0.0971], ["Au", "9d", 0.5, 0, 0.5], ["Au", "18f", 0.2955, 0, 0], ["Au", "18h", 0.1662, 0.8338, 0.486]], "relaxed_in": "r²SCAN", "starting_structure": "a calculated one from the Alexandria database"}, "values": {"mean_charges_e": {"Ba": 1.41, "Pd": -0.03, "Au": -0.18}, "charges_of_unlike_sites_e": {"Au1": -0.14, "Au2": -0.18, "Au3": -0.21}, "mean_basin_volumes_Å3": {"Ba": 24.1, "Pd": 17.9, "Au": 19.8}}, "ground_state": {"method": "r²SCAN", "program": "our DFT code", "energy_above_hull_meV_per_atom": 19, "magnetic_order": "none"}, "run_times": {"this_property": ["Our DFT code, r²SCAN single point with Bader charges (19 atoms, 256 k-points): 13 s on 16 vCPUs (AMD EPYC)."]}}